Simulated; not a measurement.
{"series": "Sharp joins of Ir and rock-salt TaN", "what_changes": "their faces or their orientation, and with those the strains of the match", "about": "These values are gathered from the members' own records, and the series may have further members that aren't given here. A pair of members is compared in the methods that have both. The methods disagree on it if two put it in opposite orders, each by more than any stated margin, and it's otherwise too close to tell if one is within that margin. Signs are counted likewise. A percentage is null where the mean size is within the margin. Agreement between methods doesn't show that they're right.", "quantities": [{"quantity": "the specific resistance at 300 K, in fΩ m²"}, {"quantity": "the work of adhesion (the least, where several interfaces were parted), in J/m²", "methods_and_checks": ["Plane-wave DFT, at 0 K, with the other methods as single points. Works of adhesion missed our lab check, on 12 similar pairs, nearly all with Cu. Clean cells at 0 K differed from the measurements, most of which were made hot, by 99% of their size on average (10 too high)."], "members": [{"member": "N-terminated rock-salt TaN(111) | Ir(111)", "note": "3:4 cells of TaN:Ir, with their closest rows of metal atoms 30° apart and strains of up to 0.5%. At the TaN's face with the upper Ir, all of the outer plane's 3 Ta atoms in a repeat lie 2.3 Å out from their sites, beyond the outer N plane's mean height. So that face is N-terminated only as it was cut. Beneath that N plane, one level of the TaN is crossed by only 1 Ta–N bond under 2.6 Å, for the crystal's 9. The rebuilding reaches the TaN's deepest free Ta plane, and so might go further in a deeper slab. Its work is counted to the lower of two forms of the bare TaN, rebuilt or as cut, and so needn't be that of a quick cleavage. No cut within the TaN was tried, though it has all but split, and would probably part there for far less.", "r²SCAN": 3.54, "PBEsol": 2.85, "RPBE": 3.11}, {"member": "Ta-terminated rock-salt TaN(111) | Ir(111)", "note": "3:4 cells of TaN:Ir, with their closest rows of metal atoms 30° apart and strains of up to 0.5%. These values are for the TaN's ideal Ta face. The lowest form that we found with N moved out from beneath such a face (1 N, where each plane has 3 sites) is 0.89 J/m² higher in r²SCAN (15% of that interface's work). So small a repeat can't show whether a smaller share would gain.", "r²SCAN": 6.12, "PBEsol": 6.25, "RPBE": 5.29}], "agreement": {"margin": 0.05, "all methods": {"on_each_member's_sign": {"agree": 2, "disagree": 0}, "on_each_pair's_order": {"agree": 1, "disagree": 0}}, "PBEsol against r²SCAN": {"on_each_member's_sign": {"agree": 2, "disagree": 0}, "on_each_pair's_order": {"agree": 1, "disagree": 0}, "mean_difference": -0.28, "mean_absolute_difference_as_percent_of_the_mean_size": 8.5, "mean_absolute_difference_in_changes_between_members_as_percent_of_their_mean_size": 31.8}, "RPBE against r²SCAN": {"on_each_member's_sign": {"agree": 2, "disagree": 0}, "on_each_pair's_order": {"agree": 1, "disagree": 0}, "mean_difference": -0.63, "mean_absolute_difference_as_percent_of_the_mean_size": 13.0, "mean_absolute_difference_in_changes_between_members_as_percent_of_their_mean_size": 15.5}}}]}